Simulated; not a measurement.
{"formula": "C18H14CuN8", "space_group": "P-1", "property": "effective masses", "method": {"name": "r²SCAN+rVV10 without spin–orbit coupling or phonons, as the bare bands' conductivity masses, averaged over each edge's carriers at 300 K", "program": "The DFT code and BoltzTraP2 26.3.1", "known_error": "We have no test on magnets or on bands as narrow as its electrons' and holes', whose masses depend strongly on the functional, and whose real carriers often hop as small polarons."}, "notes": ["A carrier's mass is the harmonic mean over directions.", "The distance to the next band is the least at one k-point, among the states within 0.1 eV of the edge.", "A density-of-states mass is that of one band with both spins which would hold as many carriers.", "The moments are held in their order, which a real crystal may have lost at 300 K. Another order, even of nearly the same energy, can halve or double a heavy mass.", "Values are capped at 50 mₑ. A heavier mass is only rough, and the interpolation's noise can make it far too light.", "Coordinates of k are in the reciprocal axes of the conventional cell.", "The remaining notes are on the crystal's structure and ground state.", "Without a U, the gap in r²SCAN+rVV10 of a compound with moments on an open d shell can be several times too narrow.", "r²SCAN+rVV10 can choose the wrong magnetic order, or give one to a crystal that really has none."], "caution": "Some of these results are doubtful; see the notes after them.", "structure": {"cell": {"a": 6.805, "b": 7.316, "c": 9.614, "alpha": 106.85, "beta": 105.08, "gamma": 95.49}, "sites": [["Cu", "1a", 0, 0, 0], ["C", "2i", 0.1962, 0.6362, 0.8927], ["C", "2i", 0.2005, 0.1882, 0.3321], ["C", "2i", 0.2349, 0.3255, 0.8718], ["C", "2i", 0.2729, 0.726, 0.3841], ["C", "2i", 0.2785, 0.6219, 0.2465], ["C", "2i", 0.3543, 0.2497, 0.4703], ["C", "2i", 0.4268, 0.074, 0.2021], ["C", "2i", 0.411, 0.8693, 0.6642], ["C", "2i", 0.4437, 0.7793, 0.5249], ["N", "2i", 0.1303, 0.7779, 0.9298], ["N", "2i", 0.206, 0.1734, 0.8873], ["N", "2i", 0.2343, 0.1007, 0.1992], ["N", "2i", 0.277, 0.4873, 0.8454], ["H", "2i", 0.0433, 0.2084, 0.3247], ["H", "2i", 0.1318, 0.7786, 0.3957], ["H", "2i", 0.1455, 0.5932, 0.1476], ["H", "2i", 0.3159, 0.3185, 0.5734], ["H", "2i", 0.2607, 0.9011, 0.6703], ["H", "2i", 0.45, 0.0019, 0.0941], ["H", "2i", 0.4128, 0.5624, 0.227]], "relaxed_in": "r²SCAN+rVV10", "starting_structure": "a measured one from the Crystallography Open Database"}, "values": {"electron_mass_mₑ": 50, "electron_masses_by_direction_mₑ": {"along a": 17, "at 11° from b": "over 50", "at 10° from the normal to the ab plane": "over 50"}, "electron_density_of_states_mass_mₑ": 11, "effective_density_of_conduction_states_at_300_K_per_cm3": 9.4e+20, "conduction_bottom_at": "Γ", "distance_to_the_next_conduction_band_of_its_spin_eV": 0.96, "distance_to_the_conduction_bottom_of_the_other_spin_eV": 1.0, "hole_mass_mₑ": 18, "hole_masses_by_direction_mₑ": {"along b": 6.0, "at 17° from [10−1]": "over 50", "at 15° from the normal to the bc plane": "over 50"}, "hole_density_of_states_mass_mₑ": 9.3, "effective_density_of_valence_states_at_300_K_per_cm3": 7.1e+20, "valence_top_at": "zone-boundary point k = (0.5, 0, −0.5)", "distance_to_the_next_valence_band_of_its_spin_eV": 0.17, "distance_to_the_valence_top_of_the_other_spin_eV": 0.16}, "ground_state": {"method": "r²SCAN+rVV10", "program": "dft", "energy_above_hull_meV_per_atom": 297, "magnetic_order": "ferromagnetic", "kind_of_order_is_decided_in_this_method": false}, "notes_on_the_results": {"notes": ["The conduction band comes within 0.02 eV of its bottom at the zone-boundary point k = (0, 0, 0.5) too.", "Electrons, whose edge lies at Γ: 17.2 mₑ along a, 610 at 11° from b and 1600 at 10° from the normal to the ab plane, with a harmonic mean of 49.8. Their band comes within 0.02 eV of that edge at the zone-boundary point k = (0, 0, 0.5), where the gap counts as direct. Their density-of-states mass, that of one band with both spins which would hold as many carriers as all their valleys do, is 11.2 mₑ. At the edge's own wavevector, the next band of its spin lies 1.25 eV higher. Among the states within 0.1 eV of the edge, that vertical distance falls to about 0.96 eV. The other spin's edge lies about 1.00 eV higher.", "The valence band comes within 0.02 eV of its top at the zone-boundary point k = (0, 0, 0.5) too.", "Holes, whose edge lies at the zone-boundary point k = (0.5, 0, −0.5): 5.99 mₑ along b, 580 at 17° from [10−1] and 1400 at 15° from the normal to the bc plane, with a harmonic mean of 17.7. Their band comes within 0.02 eV of that edge at the zone-boundary point k = (0, 0, 0.5), where the gap counts as direct. Their density-of-states mass, that of one band with both spins which would hold as many carriers as all their valleys do, is 9.30 mₑ. At the edge's own wavevector, the next band of its spin lies 0.28 eV lower. Among the states within 0.1 eV of the edge, that vertical distance falls to about 0.17 eV. The other spin's edge lies about 0.16 eV lower.", "HSE06 puts the valence top at zone-boundary point k = (0.5, 0.5, −0.5), so the holes' masses may differ from these.", "The gap of these bands, 1.91 eV, is well under HSE06's, 3.99, but HSE06 can overstate the gaps of such compounds, so either may be the nearer.", "The remaining notes are on the crystal's structure and ground state.", "Its volume ends 8% smaller and its cell's a ends 6% shorter than in the measured structure from which it began. The calculation leaves out thermal and zero-point expansion.", "The magnetic order is undecided, since the lowest states are too close to rank with confidence."]}, "run_times": {"this_property": ["r²SCAN+rVV10 single point with band energies, 4 runs (41 atoms, 96 k-points, spin-polarised): from 47 s (bands at 62 k-points) to 2.6 min (bands at 320 k-points) on 16 vCPUs, summing to 5.8 min.", "BoltzTraP2, band interpolation and Boltzmann transport (41 atoms, 7 bands, 237 irreducible k-points): 4 s on 4 vCPUs (Intel Xeon).", "Together these used 92 vCPU-minutes."]}}